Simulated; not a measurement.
{"formula": "KBi(IO3)3(OH)", "space_group": "P-1", "property": "effective masses", "method": {"name": "r²SCAN without spin–orbit coupling or phonons, as the bare bands' conductivity masses, averaged over each edge's carriers at 300 K", "program": "The DFT code and BoltzTraP2 26.3.1", "known_error": "Without spin–orbit coupling, masses in compounds of Tl, Pb, Bi, Po or At can be far off, and in our tests on two lead chalcogenides were about four times the measured ones or more."}, "notes": ["A carrier's mass is the harmonic mean over directions.", "The distance to the next band is the least at one k-point, among the states within 0.1 eV of the edge.", "Spin–orbit coupling on its heavy atoms can change the masses markedly.", "Coordinates of k are in the reciprocal axes of the conventional cell.", "The remaining notes are on the crystal's structure and ground state.", "With spin–orbit coupling a gap in r²SCAN is usually too narrow, so it needn't be nearer the real one than the gap without."], "caution": "The crystal's structure or ground state is in some doubt; see the notes after the results.", "structure": {"cell": {"a": 7.359, "b": 8.173, "c": 8.895, "alpha": 100.13, "beta": 93.33, "gamma": 107.84}, "sites": [["K", "2i", 0.1706, 0.1241, 0.3762], ["Bi", "2i", 0.3697, 0.0595, 0.7673], ["H", "2i", 0.1948, 0.2773, 0.6842], ["I", "2i", 0.0465, 0.7415, 0.0066], ["I", "2i", 0.2305, 0.6548, 0.4204], ["I", "2i", 0.4882, 0.607, 0.8348], ["O", "2i", 0.1271, 0.5756, 0.8924], ["O", "2i", 0.1195, 0.9155, 0.8952], ["O", "2i", 0.1429, 0.1596, 0.7018], ["O", "2i", 0.1982, 0.8453, 0.5472], ["O", "2i", 0.2357, 0.5122, 0.5526], ["O", "2i", 0.2357, 0.8231, 0.1665], ["O", "2i", 0.2791, 0.4038, 0.2192], ["O", "2i", 0.4378, 0.3219, 0.9568], ["O", "2i", 0.4876, 0.7547, 0.4093], ["O", "2i", 0.4852, 0.1787, 0.2029]], "relaxed_in": "r²SCAN", "starting_structure": "a measured one from the Crystallography Open Database"}, "values": {"electron_mass_mₑ": 1.7, "electron_masses_by_direction_mₑ": {"at 3° from the normal to the bc plane": 1.1, "at 4° from b": 1.4, "at 5° from the normal to the ab plane": 5.4}, "electron_density_of_states_mass_mₑ": 4.3, "effective_density_of_conduction_states_at_300_K_per_cm3": 2.3e+20, "conduction_bottom_at": "zone-boundary point k = (0, 0.5, 0)", "distance_to_the_next_conduction_band_eV": 0.04, "hole_mass_mₑ": 2.6, "hole_masses_by_direction_mₑ": {"at 9° from [011]": 1.8, "at 18° from [101]": 2.2, "at 14° from [110]": 7.8}, "hole_density_of_states_mass_mₑ": 3.6, "effective_density_of_valence_states_at_300_K_per_cm3": 1.7e+20, "valence_top_at": "near k = (0.48, −0.11, 0.05)", "distance_to_the_next_valence_band_eV": 0.2}, "ground_state": {"method": "r²SCAN", "program": "dft", "energy_above_hull_meV_per_atom": 11, "magnetic_order": "none"}, "notes_on_the_results": {"notes": ["The remaining notes are on the crystal's structure and ground state.", "The ground state's band edges weren't searched for again with spin–orbit coupling, so its gap with that may be too wide.", "Without spin–orbit coupling, a wide gap in r²SCAN of an oxide of Bi is typically within about 10% of the measured edge of absorption."]}, "run_times": {"this_property": ["r²SCAN single point with band energies, 6 runs (32 atoms, 3×3×3 k-mesh): from 10 s (bands at 1 k-point) to 66 s (bands at 320 k-points) on 16 vCPUs, summing to 4.1 min.", "BoltzTraP2, band interpolation and Boltzmann transport (32 atoms, 7 bands, 573 irreducible k-points): 7 s on 4 vCPUs (AMD EPYC).", "Together these used 66 vCPU-minutes."]}}